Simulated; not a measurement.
{"formula": "ScMn12", "space_group": "I-4m2", "property": "altermagnetism and spin splitting", "method": {"name": "r²SCAN", "program": "dft", "known_error": "Its classing of a given order agreed with a second analysis for all 137 antiferromagnets in our tests, so it is as sure as the calculated order and structure."}, "notes": ["These values belong to the calculated collinear order, which may well not be the real one, and another order would have others.", "The remaining notes are on the crystal's structure and ground state.", "r²SCAN can give a metal moments that are too large, or that the real one lacks, and can choose the wrong order.", "r²SCAN's large moments on Mn made several metals' volumes over 5% too large in our tests."], "structure": {"cell": {"a": 8.947, "c": 4.991}, "sites": [["Sc", "2a", 0, 0, 0], ["Mn", "8h", 0.2473, 0.7473, 0.25], ["Mn", "8i", 0.2171, 0, 0.5288], ["Mn", "8i", 0.3499, 0, 0.0343]], "relaxed_in": "r²SCAN", "starting_structure": "a calculated one from the Open Quantum Materials Database"}, "values": {"is_altermagnet": false, "largest_spin_moment_within_a_sphere_μB": 3.76, "best_other_order_less_best_altermagnet_meV_per_magnetic_atom": -11}, "ground_state": {"method": "r²SCAN", "program": "dft", "energy_above_hull_meV_per_atom": 33, "magnetic_order": "antiferromagnetic"}, "notes_on_the_results": {"notes": ["In the calculated order, spins are opposed in all of the Mn1–Mn2 pairs at 2.49 Å and in all of the Mn1–Mn1 pairs at 2.50 Å. An element's sites are numbered as they come in the structure. The real crystal's pattern can be another.", "It isn't an altermagnet, since a translation takes one spin's atoms to the other's, which makes the two spins' bands the same at every k-point. Of the orders that were searched, the best altermagnet lies 11 meV per Mn higher. That compares the best order of each sort on the structure and k-points of the search's rougher runs, and so leaves out what each gains by relaxing.", "The remaining notes are on the crystal's structure and ground state.", "The crystal's relaxation began in space group I4/mmm with 13 atoms in the primitive cell, and didn't keep that symmetry."]}}